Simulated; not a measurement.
{"formula": "Ra3Y2O5Cl2", "space_group": "I4/mmm", "property": "relaxed structure and formation energy", "method": {"name": "r²SCAN", "program": "dft", "known_error": "On oxides and halides in our tests, it missed measured formation enthalpies by 0.07 eV per atom and volumes by 1% on average."}, "notes": ["A learned potential took the relaxation's first steps, and DFT finished it. No distortion of lower symmetry was looked for, except any that an order of spins or orbitals brings, so the crystal may be unstable against one.", "The values with spin–orbit coupling rest on a further run, with no atom moved. All the others leave it out.", "The hull is built from a list of measured and predicted phases of these elements, in the same method. Most of those were relaxed by a learned potential and then loosely by DFT, which in a few left the potential's cell as it was.", "In our tests the cohesive energies of 22 transition metals missed by 0.4 eV per atom on average, and a compound carries its elements' errors in proportion.", "A label such as Ra1 counts that element's sites, in the structure's order.", "The formation energy is relative to bcc Ra, hcp Y (ferromagnetic in r²SCAN, unlike the real metal; the moments lower that metal by about 40 meV per Y atom), O₂ molecules and Cl₂ molecules.", "Our list of phases has no other structure of this formula, so none was compared.", "Nearly all the compounds of Ra from which the hull is built are copies of like elements' compounds, so a missing competing phase is likelier than usual.", "Radium has no stable isotope, so this crystal is radioactive.", "The gap in r²SCAN is typically 20 to 30% too narrow, by our tests."], "structure": {"cell": {"a": 4.473, "c": 25.457}, "sites": [["Ra", "2a", 0, 0, 0], ["Ra", "4e", 0, 0, 0.1615], ["Y", "4e", 0, 0, 0.4163], ["O", "2b", 0, 0, 0.5], ["O", "8g", 0, 0.5, 0.0946], ["Cl", "4e", 0, 0, 0.2964]], "relaxed_in": "r²SCAN", "before_relaxation": {"source": "a guess, made by putting other elements into another crystal's structure, with its cell estimated from like compounds, by learned potentials and a fit to DFT's volumes", "space_group": "I4/mmm", "cell": {"a": 4.497, "c": 25.677}, "sites": [["Ra", "2a", 0, 0, 0], ["Ra", "4e", 0, 0, 0.1623], ["Y", "4e", 0, 0, 0.4161], ["O", "2b", 0, 0, 0.5], ["O", "8g", 0, 0.5, 0.0954], ["Cl", "4e", 0, 0, 0.2962]]}}, "values": {"formation_energy_eV_per_atom": -3.257, "energy_above_hull_meV_per_atom": 0, "cohesive_energy_eV_per_atom": 5.71, "band_gap_eV": 4.46, "gap_is_direct": false, "least_direct_gap_eV": 4.48, "density_g_per_cm3": 6.57, "volume_Å3_per_atom": 21.22, "magnetic_order": "none", "formation_energy_with_spin_orbit_eV_per_atom": -3.255, "band_gap_with_spin_orbit_eV": 4.45, "least_direct_gap_with_spin_orbit_eV": 4.45, "dimensions_of_bonding": 3, "is_polar": false, "nearest_neighbours_Å": {"Y–O": 2.13, "Ra–O": 2.81, "Y–Cl": 3.05}, "neighbours": {"Ra1": "12 O (4 at 3.16 and 8 at 3.29 Å) [RaO₁₂ cuboctahedron]", "Ra2": "4 O at 2.81 Å and 5 Cl (4 at 3.34 and 1 at 3.43 Å)", "Y": "5 O (1 at 2.13 and 4 at 2.25 Å) and 1 Cl at 3.05 Å [YO₅Cl octahedron, uneven bonds, angles 83 to 97°]", "O1": "2 Y at 2.13 Å (180° apart) and 4 Ra at 3.16 Å", "O2": "2 Y at 2.25 Å (166° apart) and 4 Ra (2 at 2.81 and 2 at 3.29 Å)", "Cl": "1 Y at 3.05 Å and 5 Ra (4 at 3.34 and 1 at 3.43 Å)"}, "shortest_distances_of_other_pairs_Å": {"Ra–Y": 3.73}, "lowest_mixture_of_other_formulas": [{"formula": "Ra2YO3Cl", "space_group": "P4/nmm", "share_of_atoms": 0.729, "formation_energy_eV_per_atom": -3.166, "structure_is_by_analogy": true}, {"formula": "Y2O3", "space_group": "Ia-3", "share_of_atoms": 0.156, "formation_energy_eV_per_atom": -3.871, "structure_is_from": "the Materials Project"}, {"formula": "Ra4OCl6", "space_group": "P6_3mc", "share_of_atoms": 0.115, "formation_energy_eV_per_atom": -2.889, "structure_is_by_analogy": true}], "energy_above_that_mixture_meV_per_atom": -13}, "notes_on_the_results": {"notes": ["Through its 12 O, Ra1 shares faces with 6 Ra and 8 Y, and corners with 12 Ra. Through its 4 O and 5 Cl, Ra2 shares faces with 5 Ra and 4 Y, edges with 4 Ra, and corners with 8 Ra and 1 Y. Through its 5 O and 1 Cl, Y shares faces with 8 Ra, and corners with 1 Ra and 5 Y (Y–O–Y 166 to 180°).", "The relaxed crystal is itself among the listed phases, one built by analogy with a form of Ba₃Y₂O₅Cl₂.", "No moments survive from a start with parallel spins.", "The band gap is indirect, from the zone-boundary point k = (0.5, 0.5, 0) to the zone-boundary point k = (0, 0, 1). The least direct gap lies at the zone-boundary point k = (0, 0, 1). Here k is in the reciprocal axes of the conventional cell."]}, "run_times": {"relaxation_and_ground_state": ["The learned potential PET-MAD, first guess at the structure, which DFT may not use (12 atoms): 12 s on 4 vCPUs (Intel Xeon).", "r²SCAN single point, 3 runs (12 atoms): from 10 s (25 k-points) to 30 s (49 k-points, spin-polarised) on 4 vCPUs (Intel Xeon), summing to 66 s.", "r²SCAN relaxation (12 atoms, 49 k-points, 6 steps): 69 s on 4 vCPUs (Intel Xeon).", "r²SCAN single point with band energies, 2 runs (12 atoms, 49 k-points): 20 s (bands at 18 k-points) and 25 s (bands at 49 k-points) on 4 vCPUs (Intel Xeon).", "r²SCAN+SOC single point with band energies (12 atoms, 25 k-points, bands at 8 k-points): 20 s on 16 vCPUs (AMD EPYC).", "Together these used 18 vCPU-minutes."]}}